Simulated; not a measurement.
{"formula": "Ac2CdZrO6", "space_group": "P2_1/c", "property": "orbital make-up of the electronic states", "method": {"name": "r²SCAN, with Löwdin's projections of the states", "program": "our DFT code", "known_error": "In our tests on 61 crystals, our DFT code and VASP agreed within 0.05 eV on a centre and 1 point on a share nine times in ten, but another choice of orbitals often changes a share by 10 to 60% of itself, and typically moves a centre by 0.1 eV, or by 0.3 for an early metal's d and 0.7 for a metal's p."}, "notes": ["Our DFT code projects the states on free atoms' orbitals, made orthogonal by Löwdin's method, and our own script averages over energy, so counts and shares are approximate.", "A shell's centre is the mean energy of the middle 80% of its filled states, over all its element's atoms, and its marks are the means around their 10% and 90% points. Its count includes its share of the bonds, so a formally empty shell has one too.", "What a shell has below the lowest energy that is counted, as in the 2s bands of N, O and F, is left out, so its count can be short.", "In our tests against measurement (in arXiv:1505.05245 and arXiv:2007.11150), r²SCAN put the d states of Zn and Cd 1.6 to 3.2 eV too high.", "Energies are from the valence-band top, and states are counted down to −12 eV, or −17 for Cd 4d. A shell may have gaps between its marks, so its centre is a mean and needn't be a level. Weight in a distant band can pull a mark far out, and the centre too.", "The shares of the highest filled and the lowest empty state are means over any states that are degenerate with them. Those within 0.3 eV can differ, since a flatter band nearby can outweigh that state.", "The d shell of Ac is wide enough to take in part of the neighbours' states, so its weight in the filled states can be too high.", "The f shell of Ac is empty in the free atom, so its count is mixed in from other states, and its weight in the filled states depends much on the projection.", "r²SCAN puts the empty f levels of Ac too low, so their share of the lowest empty states can be too high.", "The values leave out spin–orbit coupling.", "The remaining notes are on the crystal's structure and ground state.", "The gap in r²SCAN is typically 20 to 30% too narrow, by our tests."], "caution": "Some of these results are doubtful; see the notes after them.", "values": {"filled_shells": {"Cd 4d": {"electrons_per_atom": 9.9, "centre_eV": -6.34, "lower_mark_eV": -6.5, "upper_mark_eV": -4.9}, "Ac 6d": {"electrons_per_atom": 1.1, "centre_eV": -2.34, "lower_mark_eV": -3.8, "upper_mark_eV": -1.0}, "Ac 5f": {"electrons_per_atom": 0.4, "centre_eV": -1.82, "lower_mark_eV": -3.7, "upper_mark_eV": -0.7}, "Zr 4d": {"electrons_per_atom": 1.7, "centre_eV": -2.68, "lower_mark_eV": -3.8, "upper_mark_eV": -1.5}, "O 2p": {"electrons_per_atom": 4.9, "centre_eV": -1.73, "lower_mark_eV": -3.4, "upper_mark_eV": -0.5}}, "shares_within_0.3_eV_of_the_valence_band_top_percent": {"O 2p": 87, "Cd 4d": 7, "Ac 6d": 1, "Ac 5f": 1, "the rest": 3}, "shares_within_0.3_eV_of_the_conduction_band_bottom_percent": {"O 2p": 11, "Ac 5f": 4, "Zr 4d": 2, "Ac 6d": 1, "the rest": 83}, "shares_of_the_highest_filled_state_percent": {"O 2p": 89, "Cd 4d": 7, "Ac 5f": 1, "the rest": 4}, "shares_of_the_lowest_empty_state_percent": {"O 2p": 8, "Ac 5f": 3, "Ac 6d": 1, "Zr 4d": 1, "the rest": 87}}, "structure": {"cell": {"a": 5.905, "b": 6.086, "c": 10.266, "beta": 124.9}, "sites": [["Cd", "2a", 0, 0, 0], ["Ac", "4e", 0.2361, 0.0496, 0.7483], ["Zr", "2d", 0.5, 0, 0.5], ["O", "4e", 0.1625, 0.1888, 0.4499], ["O", "4e", 0.2537, 0.716, 0.4407], ["O", "4e", 0.3664, 0.0412, 0.2629]], "relaxed_in": "r²SCAN", "starting_structure": "a calculated one from the Alexandria database"}, "ground_state": {"method": "r²SCAN", "program": "our DFT code", "energy_above_hull_meV_per_atom": 0, "magnetic_order": "none"}, "notes_on_the_results": {"notes": ["The rest of the states lies in shells that aren't named, such as most elements' outer s, or in no orbital, as between the atoms. At the conduction-band bottom it is so large that the named shells are a poor description. Most metals' empty p shells aren't projected on, so their neighbours' counts and shares take in part of that weight."]}, "run_times": {"this_property": ["Our DFT code, r²SCAN single point with density of states (20 atoms, 60 k-points, 630-point k-mesh for the density of states): 87 s on 16 vCPUs (Intel Xeon)."]}}